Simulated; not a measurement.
{"formula": "Rb2FeIF6", "space_group": "I4/mmm", "property": "magnetic ordering temperature, exchange couplings and magnons", "method": {"name": "r²SCAN+U (U = 2.5 eV on Fe) fit to collinear orders' energies, with a classical Monte Carlo", "program": "The DFT code and UppASD 6.0.2", "known_error": "On oxides and fluorides with a U it was mostly too low, and came within a quarter of the measured ordering temperature for 7 of 9 in our first test but only 1 of 11 in a second, where it gave 0.1 to 2 times the measured one, and it was far too high for a ferromagnetic iodide."}, "notes": ["The couplings are from the energies of collinear orders, with the relaxed crystal held. 12 runs were made, in cells of up to 40 atoms. The k-meshes have 16 to 36 points.", "The Curie–Weiss temperature is much rougher than an ordering temperature, and can have the wrong sign where couplings compete.", "A coupling's neighbours are the number of such pairs that an atom of its first site has, on average.", "With the same couplings, quantum spins S would have mean-field and Curie–Weiss temperatures (S + 1)/S times as large as these classical ones.", "With a U the couplings and magnons may still be too strong. Classical spins order too low, which can hide that in the temperature.", "The values leave out spin–orbit coupling.", "The remaining notes are on the crystal's structure and ground state.", "In our tests on five chlorides and bromides, the gap in r²SCAN with a U was up to 1.5 eV too narrow. We have tested no fluoride, whose gap may be several eV too narrow.", "r²SCAN+U can choose the wrong magnetic order, or give one to a crystal that really has none."], "caution": "Some of these results are doubtful; see the notes after them.", "structure": {"cell": {"a": 7.097, "c": 8.258}, "sites": [["Rb", "4d", 0, 0.5, 0.25], ["Fe", "2a", 0, 0, 0], ["I", "2b", 0, 0, 0.5], ["F", "4e", 0, 0, 0.2445], ["F", "8h", 0.1887, 0.1887, 0]], "relaxed_in": "r²SCAN+U (U = 2.5 eV on Fe)", "starting_structure": "a calculated one from the Alexandria database"}, "values": {"neel_temperature_K": null, "mean_field_temperature_K": 31, "curie_weiss_temperature_K": -33, "model_keeps_the_order": true, "magnon_bandwidth_meV": 3.3, "mean_spins_with_what_they_induce_μB": {"Fe": 5.0}, "chief_couplings": [{"pair": "Fe–Fe", "distance_Å": 6.5, "neighbours": 8, "spins": "half opposed", "J_meV": -0.08}, {"pair": "Fe–Fe", "distance_Å": 8.26, "neighbours": 2, "spins": "opposed", "J_meV": -3.98}]}, "ground_state": {"method": "r²SCAN+U", "program": "dft", "energy_above_hull_meV_per_atom": 173, "magnetic_order": "antiferromagnetic"}, "notes_on_the_results": {"notes": ["They are fitted to E = −Σ J e·e over pairs of unit vectors, so a positive J favours parallel spins. There are 3 couplings, out to 8.3 Å, which take in those of longer bonds. Of the couplings, 1 is too small to tell from none, and taken as none. The fit misses the energies by 0.09 meV per spin, where those energies span 8.5 meV per spin. So large a misfit could hide weak couplings that matter, so the results are rough.", "All of one atom's couplings add up to: Fe +7.96 meV. In such a sum each counts as positive where it favours this order. In the model, parallel spins lie 8.3 meV per spin above this order, with the structure held.", "In the model this order is stable against every small turn, so no spiral, canting or other order lies lower.", "In a classical Monte Carlo (UppASD) it orders at 0.87 K, against 31 K in mean field. Its couplings of over a twentieth of the strongest join the spins only into chains. The Monte Carlo's figure then rests on what little holds the order together, and on the shape of the sample that was simulated, so it isn't given as a value. Whether and where the real crystal orders would also depend on quantum fluctuations and on the anisotropy, which is left out.", "The magnons are from linear spin-wave theory without anisotropy, and long waves travel at 4.1 km/s in the fastest direction. The long waves' speed in the slowest direction couldn't be settled. But the long waves depend too much on distant couplings for that to be given as a value."]}, "run_times": {"this_property": ["r²SCAN+U single point, 6 runs (20 atoms, spin-polarised): from 11 s (36 k-points) to 14 s (32 k-points) on 4 vCPUs (AMD EPYC), summing to 77 s.", "r²SCAN+U single point, 6 runs (40 atoms, 16 k-points, spin-polarised): 7 to 16 s each on 16 vCPUs, summing to 63 s.", "UppASD, classical Heisenberg Monte Carlo temperature scan with the model's ground state and spin waves (2 spins and 10 couplings per cell, supercells of some thousands of spins): 32 s on 16 vCPUs (AMD EPYC).", "Together these used 30 vCPU-minutes."]}}